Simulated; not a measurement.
{"formula": "YSc2GeC", "space_group": "P4/mmm", "property": "relaxed structure and formation energy", "method": {"name": "r²SCAN", "program": "dft", "known_error": "On alloys and other crystals with few anions or none in our tests, it missed measured formation enthalpies by 0.05 eV per atom and volumes by 1.5% on average. Its competing phases and elements may have used any of our builds. Put on one zero, their energies agreed within 0.13 meV per atom in nine of ten, but about one magnetic run in fifty ended in another state."}, "notes": ["A learned potential took the relaxation's first steps, and DFT finished it. No distortion of lower symmetry was looked for, except any that an order of spins or orbitals brings, so the crystal may be unstable against one.", "The hull is built from a list of measured and predicted phases of these elements, in the same method. Most of those were relaxed by a learned potential and then loosely by DFT, which in a few left the potential's cell as it was.", "In our tests the cohesive energies of 22 transition metals missed by 0.4 eV per atom on average, and a compound carries its elements' errors in proportion.", "The states at the Fermi level are averaged over about 0.1 eV.", "Our list of phases has no other structure of this formula, so none was compared."], "values": {"formation_energy_eV_per_atom": -0.768, "energy_above_hull_meV_per_atom": 109, "cohesive_energy_eV_per_atom": 5.5, "band_gap_eV": 0.0, "states_at_fermi_level_per_eV_per_atom": 0.47, "unenhanced_sommerfeld_coefficient_mJ_per_K2_per_mol_of_atoms": 1.1, "density_g_per_cm3": 4.58, "volume_Å3_per_atom": 19.09, "magnetic_order": "none", "dimensions_of_bonding": 3, "is_polar": false, "nearest_neighbours_Å": {"Sc–C": 2.23, "Y–C": 2.39, "Y–Ge": 3.16}, "neighbours": {"Y": "2 C at 2.39 Å (180° apart), 4 Ge at 3.16 Å and 8 Sc at 3.27 Å", "Sc": "2 C at 2.23 Å (180° apart), 4 Sc at 3.16 Å, 4 Y at 3.27 Å and 4 Ge at 3.27 Å", "Ge": "4 Y at 3.16 Å and 8 Sc at 3.27 Å [cuboctahedron]", "C": "4 Sc at 2.23 Å and 2 Y at 2.39 Å [CSc₄Y₂ octahedron]"}, "lowest_mixture_of_other_formulas": [{"formula": "Y2Sc2Ge2C", "space_group": "I4/mmm", "share_of_atoms": 0.7, "formation_energy_eV_per_atom": -1.006, "structure_is_from": "Alexandria"}, {"formula": "Sc2C", "space_group": "R-3m", "share_of_atoms": 0.3, "formation_energy_eV_per_atom": -0.579, "structure_is_by_analogy": true}], "energy_above_that_mixture_meV_per_atom": 109}, "structure": {"cell": {"a": 4.467, "c": 4.783}, "sites": [["Y", "1a", 0, 0, 0], ["Sc", "2e", 0, 0.5, 0.5], ["Ge", "1c", 0.5, 0.5, 0], ["C", "1b", 0, 0, 0.5]], "relaxed_in": "r²SCAN", "before_relaxation": {"source": "a calculated one from the Alexandria database", "space_group": "P4/mmm", "cell": {"a": 4.482, "c": 4.801}, "sites": [["Y", "1a", 0, 0, 0], ["Sc", "2e", 0, 0.5, 0.5], ["Ge", "1c", 0.5, 0.5, 0], ["C", "1b", 0, 0, 0.5]]}}, "notes_on_the_results": {"notes": ["The formation energy is relative to hcp Y (ferromagnetic in r²SCAN, unlike the real metal; the moments lower that metal by about 40 meV per Y atom), hcp Sc (ferromagnetic in r²SCAN, unlike the real metal; the moments lower that metal by about 40 meV per Sc atom), diamond Ge and graphite.", "No lower state came from starting with parallel or opposed spins."]}, "run_times": {"relaxation_and_ground_state": ["The learned potential PET-MAD, first guess at the structure, which DFT may not use (5 atoms): 13 s on 4 vCPUs (AMD EPYC).", "r²SCAN single point, 13 runs: from 5 s (5 atoms, 320 k-points, light settings) to 26 s (10 atoms, 160 k-points, spin-polarised, light settings) on 4 vCPUs (Intel Xeon), summing to 2.8 min.", "r²SCAN relaxation (5 atoms, 392 k-points, 4 steps): 11 s on 4 vCPUs (Intel Xeon).", "r²SCAN single point with band energies (5 atoms, 490 k-points, bands at 228 k-points): 10 s on 4 vCPUs (Intel Xeon).", "Together these used 13 vCPU-minutes."]}}